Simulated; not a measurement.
{"formula": "Rb2GdYS4", "space_group": "P-3m1", "property": "orbital make-up of the electronic states", "method": {"name": "r²SCAN+rVV10, with Löwdin's projections of the states", "program": "our DFT code", "known_error": "In our tests on 61 crystals, our DFT code and VASP agreed within 0.05 eV on a centre and 1 point on a share nine times in ten, but another choice of orbitals often changes a share by 10 to 60% of itself, and typically moves a centre by 0.1 eV, or by 0.3 for an early metal's d and 0.7 for a metal's p."}, "notes": ["Our DFT code projects the states on free atoms' orbitals, made orthogonal by Löwdin's method, and our own script averages over energy, so counts and shares are approximate.", "A shell's centre is the mean energy of the middle 80% of its filled states, over all its element's atoms, and its marks are the means around their 10% and 90% points. Its count includes its share of the bonds, so a formally empty shell has one too.", "r²SCAN puts Gd's filled 4f states about 3 eV too high, and its empty ones too low.", "Energies are from the valence-band top, and states are counted down to −12 eV, or −17 for Rb 4p, Gd 5d, Y 4d and S 3p. A shell may have gaps between its marks, so its centre is a mean and needn't be a level. Weight in a distant band can pull a mark far out, and the centre too.", "The shares of the highest filled and the lowest empty state are means over any states that are degenerate with them. Those within 0.3 eV can differ, since a flatter band nearby can outweigh that state.", "The rest of the states lies in shells that aren't named, such as most elements' outer s, or in no orbital, as between the atoms. Most metals' empty p shells aren't projected on, so their neighbours' counts and shares take in part of that weight.", "The d shells of Gd and Y are wide enough to take in part of the neighbours' states, so their weight in the filled states can be too high.", "These states are calculated without spin–orbit coupling, which would split Gd 4f and Rb 4p.", "The remaining notes are on the crystal's structure and ground state.", "The gap in r²SCAN+rVV10 is typically 20 to 30% too narrow, by our tests.", "r²SCAN+rVV10 can choose the wrong magnetic order, or give one to a crystal that really has none."], "structure": {"cell": {"a": 4.063, "c": 15.239}, "sites": [["Rb", "2d", "1/3", "2/3", 0.2509], ["Gd", "1a", 0, 0, 0], ["Y", "1b", 0, 0, 0.5], ["S", "2d", "1/3", "2/3", 0.5965], ["S", "2d", "1/3", "2/3", 0.9016]], "relaxed_in": "r²SCAN+rVV10", "starting_structure": "a calculated one from the Open Quantum Materials Database"}, "values": {"filled_shells": {"Rb 4p": {"electrons_per_atom": 6.0, "centre_eV": -10.08, "lower_mark_eV": -10.8, "upper_mark_eV": -9.8}, "Gd 5d": {"electrons_per_atom": 1.8, "centre_eV": null, "lower_mark_eV": null, "upper_mark_eV": -1.0}, "Gd 4f": {"electrons_per_atom": 7.1, "centre_eV": -3.68, "lower_mark_eV": -3.7, "upper_mark_eV": -3.6}, "Y 4d": {"electrons_per_atom": 1.7, "centre_eV": null, "lower_mark_eV": null, "upper_mark_eV": -1.0}, "S 3p": {"electrons_per_atom": 4.9, "centre_eV": -1.33, "lower_mark_eV": -2.4, "upper_mark_eV": -0.4}}, "shares_within_0.3_eV_of_the_valence_band_top_percent": {"S 3p": 93, "Gd 4f": 2, "Gd 5d": 1, "Y 4d": 1, "the rest": 3}, "shares_within_0.3_eV_of_the_conduction_band_bottom_percent": {"Gd 5d": 45, "Y 4d": 23, "S 3p": 7, "Gd 4f": 6, "the rest": 19}, "shares_of_the_highest_filled_state_percent": {"S 3p": 94, "Gd 4f": 4, "the rest": 2}, "shares_of_the_lowest_empty_state_percent": {"Gd 5d": 43, "Y 4d": 30, "S 3p": 6, "the rest": 21}}, "ground_state": {"method": "r²SCAN+rVV10", "program": "our DFT code", "energy_above_hull_meV_per_atom": 1, "magnetic_order": "antiferromagnetic"}, "notes_on_the_results": {"notes": ["Part of Gd 5d lies far down, among the s bands, which pull its lower mark down to −11.1 eV, and can pull its centre too, which comes out at −2.76 eV, so neither is given as a value.", "Part of Y 4d lies far down, among the s bands, which pull its lower mark down to −11.0 eV, and can pull its centre too, which comes out at −2.70 eV, so neither is given as a value.", "The highest energy at which Rb 4p holds most of the states is −9.54 eV, and the next band begins 5.80 eV above that."]}, "run_times": {"this_property": ["Our DFT code, r²SCAN+rVV10 single point with density of states (16 atoms, 72 k-points, 448-point k-mesh for the density of states, spin-polarised): 92 s on 16 vCPUs (Intel Xeon)."]}}